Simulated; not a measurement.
{"molecule": "W(CO)5(NH3)", "what": "The cross section and rate for the ionisation of amminepentacarbonyltungsten by electrons, with its polarisability, in the gas", "formula": "C5H3NO5W", "ligands": {"CO": "carbonyl", "NH3": "ammine"}, "about": "Each species is calculated as one molecule in vacuum, in its lowest form found. Molecules are chosen to fill series, and some have never been made.", "series": ["The ions of M(CO)5(NH3), in the gas", "The ions of W(CO)5L (L neutral), in the gas", "The ions of W(CO)ₙ(NH3), in the gas"], "method": {"structure": "The lowest form found of the neutral, a singlet, from starts that the learned potential OrbMol-v2 proposed. It was relaxed in ωB97X-D3(BJ), in PySCF.", "cross_section": "The binary-encounter-Bethe (BEB) model of Kim and Rudd (Phys. Rev. A 50, 3954), a formula with no fitted constant, on the binding and kinetic energies of Hartree–Fock orbitals from PySCF 2.15.1. Those are in def2-TZVP. The level with the largest share (100%) of the orbital that ωB97X-D3(BJ)'s ion lacks is moved to ωB97M-V's vertical ionisation energy, as is any that lies above that, and the others keep Hartree–Fock's energies, which are often too deep. The rates depend strongly on those levels, so they're rougher than the peak. It's the total over all the ions that a collision gives, but leaves out excitation followed by autoionisation. Orbitals of like energies are listed together. Atoms beyond Ne have that basis uncontracted, and SBKJC core potentials, after Huo and Kim (Chem. Phys. Lett. 319, 576). Ionisation from those cores is left out.", "on_G₀W₀'s_levels": "The same sum, on ωB97X-D3(BJ)'s orbitals in that basis, with their binding energies from PySCF's G₀W₀ (density-fitted, by analytic continuation), and with no level moved. Each estimates a band of the photoelectron spectrum, without spin–orbit coupling, though beyond about 20 eV a real band often breaks up into satellites. Levels that DFT puts deeper than 40 eV only keep DFT's energies, and are marked so. A level's make-up is Löwdin's, in the free atoms' orbitals.", "dipole_and_polarisability": "ωB97M-V without its VV10 term, in PySCF, with all electrons in x2c-TZVPPall and diffuse functions. The polarisability is the electronic part alone, from the dipole in small static fields."}, "checks_against_measurements": ["On 1 measured peak cross section of a transition metal's compound, BEB on Hartree–Fock's levels is off by 0.30 Å² (2.0%), but that is too few to judge. BEB on G₀W₀'s levels is off by 9.7%.", "The rates, and the cross sections away from the peak, aren't checked.", "On 23 measured first photoelectron bands of transition metals' compounds (mostly closed shells), G₀W₀ is off by a mean of 0.25 eV (2.6%) and at most 0.7 eV, which passes the limit of 5% that was set beforehand. Their deeper levels aren't checked.", "On 16 measured polarisabilities (of hydrides, halides, three metallocenes and OsO4), ωB97M-V is off by a mean of 0.31 Å³ (3.6%), which passes the limit of 6% that was set beforehand, as do its trends. It had no case like this one, so this counts as unchecked."], "doubts": ["Some of these results are doubtful; see the notes after them."], "vertical_ionisation_energy_eV": {"ωB97M-V": 7.35, "PBE0-D3(BJ)": 7.69, "r²SCAN-D4": 7.79, "B2GP-PLYP-D3(BJ)": 7.75}, "Hartree–Fock_orbitals_[binding_eV,kinetic_eV,electrons]": [[7.9, 40.3, 4, "moved to the ionisation energy"], [8.2, 39.2, 2], [14.8, 45.8, 2], [15.7, 53.0, 4], [16.4, 50.6, 6], [17.1, 53.0, 8], [17.4, 49.8, 10], [19.0, 52.4, 2], [19.6, 36.3, 4], [20.8, 66.8, 2], [21.6, 69.4, 6], [22.5, 56.2, 2], [33.6, 49.3, 2], [39.6, 76.7, 2], [40.7, 77.3, 8], [52.3, 48.8, 6], [92.2, 36.3, 2], [309.3, 436.2, 10], [425.5, 601.9, 2], [561.5, 794.4, 10]], "BEB_cross_section_Å²": {"8 eV": 0.299, "10 eV": 1.61, "12 eV": 2.82, "15 eV": 4.25, "20 eV": 7.37, "30 eV": 13.8, "50 eV": 19.7, "70 eV": 21.6, "100 eV": 21.7, "200 eV": 18.1, "500 eV": 11.1, "1000 eV": 6.87}, "its_peak": {"eV": 85, "Å²": 21.9}, "BEB_rate_coefficient_for_Maxwellian_electrons_m³_per_s": {"kT = 2 eV": {"value": 1.6e-15, "with_the_methods'_highest_and_lowest_ionisation_energies": [1.3e-15, 1.6e-15]}, "kT = 3 eV": {"value": 7.7e-15, "with_the_methods'_highest_and_lowest_ionisation_energies": [6.6e-15, 7.7e-15]}, "kT = 5 eV": {"value": 3.5e-14, "with_the_methods'_highest_and_lowest_ionisation_energies": [3.1e-14, 3.5e-14]}, "kT = 10 eV": {"value": 1.5e-13, "with_the_methods'_highest_and_lowest_ionisation_energies": [1.4e-13, 1.5e-13]}}, "on_G₀W₀'s_levels": {"G₀W₀_levels_[binding_eV,kinetic_eV,electrons,make-up]": [[7.4, 43.5, 4, "61% W 5d, 23% O 2p"], [7.8, 42.9, 2, "59% W 5d, 26% O 2p"], [13.1, 48.1, 2, "61% N 2p"], [13.5, 53.4, 4, "37% C 2s, 30% O 2p"], [14.4, 49.1, 2, "25% W 5d, 22% O 2p"], [14.4, 53.1, 4, "63% O 2p, 31% C 2p"], [15.1, 50.5, 2, "30% W 5d, 26% O 2p"], [15.3, 53.0, 14, "66% O 2p, 30% C 2p"], [15.6, 48.8, 2, "58% O 2p, 34% C 2p"], [16.1, 56.5, 2, "48% O 2p"], [17.7, 66.3, 2, "46% O 2p, 21% C 2s"], [18.4, 38.5, 4, "62% N 2p, 29% H 1s"], [18.4, 68.4, 6, "51% O 2p"], [18.9, 52.8, 2, "30% C 2s, 24% O 2p"], [29.6, 50.2, 2, "60% N 2s, 35% H 1s"], [33.2, 77.9, 2, "58% O 2s"], [34.1, 78.5, 8, "58% O 2s"], [47.2, 49.1, 6, "96% W 5p", "DFT's"], [82.8, 37.0, 2, "93% W 5s", "DFT's"], [282.6, 435.4, 10, "99% C 1s", "DFT's"], [394.2, 601.4, 2, "100% N 1s", "DFT's"], [524.8, 793.7, 10, "100% O 1s", "DFT's"]], "BEB_cross_section_Å²": {"8 eV": 0.3, "10 eV": 1.6, "12 eV": 2.77, "15 eV": 4.47, "20 eV": 9.26, "30 eV": 16.8, "50 eV": 23.4, "70 eV": 25.3, "100 eV": 25.2, "200 eV": 20.8, "500 eV": 12.7, "1000 eV": 7.8}, "its_peak": {"eV": 82, "Å²": 25.5}, "BEB_rate_coefficient_for_Maxwellian_electrons_m³_per_s": {"kT = 2 eV": 1.6e-15, "kT = 3 eV": 8.3e-15, "kT = 5 eV": 4e-14, "kT = 10 eV": 1.8e-13}, "agreement": "Its first level, at 7.39 eV, is 1% below ωB97M-V's vertical ionisation energy without its spin–orbit shift. Its peak is 17% above that on Hartree–Fock's levels, and its rate at kT = 3 eV is 8% above theirs."}, "in_ωB97M-V": {"dipole_moment_D": 6.66, "mean_polarisability_Å³": 21.2}, "atoms_in_ωB97X-D3(BJ)_Å": "W 0.000 0.000 0.000; C -0.916 -0.148 -1.834; O -1.383 -0.222 -2.878; C 1.693 0.450 -0.931; O 2.678 0.713 -1.472; C -0.450 2.006 0.062; O -0.659 3.132 0.072; C 0.991 0.156 1.795; O 1.587 0.250 2.770; C 0.520 -1.986 -0.112; O 0.848 -3.081 -0.195; N -1.997 -0.519 1.111; H -1.967 -1.442 1.531; H -2.187 0.141 1.857; H -2.797 -0.501 0.487", "notes_on_the_results": {"doubts": ["ωB97M-V lies 0.34 eV outside the other functionals' range for the vertical ionisation energy, so the main value is unsure. In smaller compounds of transition metals where it did so, CCSD(T) usually lay towards the others."]}, "run_times": ["ωB97X-D3(BJ) relaxations of a neutral species, with its vibrations, and its single points in four functionals and with spin–orbit coupling, and its ions at that structure, its Hartree–Fock orbitals and its dipole in small fields, in PySCF (15 atoms): 1,238 s on 16 vCPUs (Intel Xeon).", "ωB97X-D3(BJ) single points of a neutral and its cation, with the neutral's Hartree–Fock orbitals and G0W0 levels, in PySCF (15 atoms): 280 s on 16 vCPUs (Intel Xeon)."]}